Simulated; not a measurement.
{"series": "4 H, at the vacancy that Si77 leaves in a stack of HfO₂/SiO₂ on Si(001), and in stacks of the same bonding, by the channel's share of Ge", "what_changes": "the channel's share of Ge", "about": "These values are gathered from the members' own records, and the series may have further members that aren't given here. A pair of members is compared in the methods that have both. The methods disagree on it if two put it in opposite orders, each by more than any stated margin, and it's otherwise too close to tell if one is within that margin. Signs are counted likewise. A percentage is null where the mean size is within the margin. Agreement between methods doesn't show that they're right.", "quantities": [{"quantity": "the binding energy against the free atoms or radicals, in eV, with the Fermi level at mid-gap in the material that each member names", "methods_and_checks": [{"for": ["0%: a vacancy of Si, with Si"], "about": "Plane-wave PAW DFT, with waves that fade out about a cutoff of 510 eV and end at 561, the one k-point (¼, ¼, ¼) and 0.01 eV of Gaussian smearing. The meta-GGA r²SCAN and the screened hybrid HSE06 each relaxed all the atoms, at a fixed lattice. The learned potential PET-MAD proposed the forms. Each defect is in its lowest held charge, and a group such as OH is whole unless a note says otherwise. A layer's band edges are calculated apart, in the same functional on a k-mesh, and lined up by the potential at its inner atoms. They are the bulk material's, and lack a thin layer's confinement, though a monolayer's are those of the lone sheet. A crystal's have r²SCAN's shift from spin–orbit coupling, which nothing else has, and a glass's lie in the tails of its bands. Against 10 measured activation energies of H₂'s reaction with dangling bonds and of the H's loss, with zero-point terms, HSE06 was 0.35 eV off on average (16% of their size). That missed our marks, but beat predicting no change between like cases. The others' mean misses were: HISS 0.36 eV (17%), r²SCAN 0.39 eV (18%). At the Si and Ge of a channel, its barriers counted from H₂ in the gas were on average 0.33 eV too low (21%), and its energies to free an H atom 0.48 eV too high (18%). Some of the measured barriers count from H₂ dissolved in the oxide, which could move that first error by 0.1 eV (6%) either way. Those are all in Si, SiGe, SiC or SiO₂, and no other material's, passivant's or step's energy was checked. r²SCAN's anharmonic X–H stretches were on average 2.6% from 12 measured ones, some of them on free surfaces. That failed our check, as it did no better between like cases than predicting no change. Against 10 measured levels of dangling bonds at Si and SiC under SiO₂, HSE06 was 0.58 eV off on average (28% of the gap). That failed our check, as it did no better between like cases than predicting no change. On Si its +1/0 levels were on average 0.31 eV too low (28%), and its 0/−1 levels 0.13 eV too high (12%). On SiC those of a C adatom over a second-layer C, which may not be the measured centre, were 2.01 eV too high (62%). Against 46 measured levels of main-group defects in bulk crystals, placed in the middle of such stacks' channels, HSE06 gave a value for 43, and was 0.13 eV off on average (7% of the gap). That missed our marks, but beat predicting no change between like cases. Against 24 measured levels of transition metals placed likewise, HSE06 was 0.18 eV off on average (13% of the gap). That passed our check. Against 9 measured levels in insulators, which are less surely assigned, HSE06 gave a value for 7, and was 0.54 eV off on average (8% of the insulator's calculated gap), mostly too low. That missed our marks, but beat predicting no change between like cases. Against 36 measured valence offsets at insulators, HSE06 was 0.73 eV off on average (36% of their size), mostly too low. That missed our marks, but beat predicting no change between like cases. HSE06's isotropic hyperfine couplings were a median of 22% from 9 measured ones. That missed our marks, but beat predicting no change between like cases. For HfO₂/SiO₂ on Si(001), the HSE06 barrier for holes from Si into amorphous SiO₂, as a mean over its interfaces, is 0.61 eV (14%) under the median of 4 laboratories' measurements. For HfO₂/SiO₂ on Si(001), the HSE06 barrier for holes from amorphous HfO₂ into amorphous SiO₂, as a mean over its interfaces, is 0.54 eV (53%) under the median of 2 laboratories' measurements. For HfO₂/SiO₂ on Si(001), the HSE06 barrier for electrons from the valence edge of Si into amorphous SiO₂, as a mean over its interfaces, is 0.63 eV (15%) under the median of 2 laboratories' measurements. "}, {"for": ["25%: a vacancy of Si, with Si₀.₇₅Ge₀.₂₅"], "about": "Plane-wave PAW DFT, with waves that fade out about a cutoff of 510 eV and end at 561, the one k-point (¼, ¼, ¼) and 0.01 eV of Gaussian smearing. The meta-GGA r²SCAN and the screened hybrid HSE06 each relaxed all the atoms, at a fixed lattice. The learned potential PET-MAD proposed the forms. Each defect is in its lowest held charge, and a group such as OH is whole unless a note says otherwise. A layer's band edges are calculated apart, in the same functional on a k-mesh, and lined up by the potential at its inner atoms. They are the bulk material's, and lack a thin layer's confinement, though a monolayer's are those of the lone sheet. A crystal's have r²SCAN's shift from spin–orbit coupling, which nothing else has, and a glass's lie in the tails of its bands. Against 10 measured activation energies of H₂'s reaction with dangling bonds and of the H's loss, with zero-point terms, HSE06 was 0.35 eV off on average (16% of their size). That missed our marks, but beat predicting no change between like cases. The others' mean misses were: HISS 0.36 eV (17%), r²SCAN 0.39 eV (18%). At the Si and Ge of a channel, its barriers counted from H₂ in the gas were on average 0.33 eV too low (21%), and its energies to free an H atom 0.48 eV too high (18%). Some of the measured barriers count from H₂ dissolved in the oxide, which could move that first error by 0.1 eV (6%) either way. Those are all in Si, SiGe, SiC or SiO₂, and no other material's, passivant's or step's energy was checked. r²SCAN's anharmonic X–H stretches were on average 2.6% from 12 measured ones, some of them on free surfaces. That failed our check, as it did no better between like cases than predicting no change. Against 10 measured levels of dangling bonds at Si and SiC under SiO₂, HSE06 was 0.58 eV off on average (28% of the gap). That failed our check, as it did no better between like cases than predicting no change. On Si its +1/0 levels were on average 0.31 eV too low (28%), and its 0/−1 levels 0.13 eV too high (12%). On SiC those of a C adatom over a second-layer C, which may not be the measured centre, were 2.01 eV too high (62%). Against 46 measured levels of main-group defects in bulk crystals, placed in the middle of such stacks' channels, HSE06 gave a value for 43, and was 0.13 eV off on average (7% of the gap). That missed our marks, but beat predicting no change between like cases. Against 24 measured levels of transition metals placed likewise, HSE06 was 0.18 eV off on average (13% of the gap). That passed our check. Against 9 measured levels in insulators, which are less surely assigned, HSE06 gave a value for 7, and was 0.54 eV off on average (8% of the insulator's calculated gap), mostly too low. That missed our marks, but beat predicting no change between like cases. Against 36 measured valence offsets at insulators, HSE06 was 0.73 eV off on average (36% of their size), mostly too low. That missed our marks, but beat predicting no change between like cases. HSE06's isotropic hyperfine couplings were a median of 22% from 9 measured ones. That missed our marks, but beat predicting no change between like cases. For HfO₂/SiO₂ on Si₀.₇₅Ge₀.₂₅(001), the HSE06 barrier for holes from amorphous HfO₂ into amorphous SiO₂, as a mean over its interfaces, is 0.54 eV (53%) under the median of 2 laboratories' measurements. "}], "members": [{"member": "0%: a vacancy of Si, with Si", "note": "Bare: In r²SCAN charge +1 lies 0.48 eV lower, by its relaxation alone, once the defect has moved to a site nearby, which isn't counted here. Bare: In r²SCAN charge 0 lies 0.45 eV lower, by its relaxation alone, once the defect has moved to a site nearby, which isn't counted here. Bare: In r²SCAN charge −1 lies 0.15 eV lower, by its relaxation alone, once the defect has moved to a site nearby, which isn't counted here.", "HSE06": 12.38, "HISS": 13.09, "r²SCAN": 12.53}, {"member": "25%: a vacancy of Si, with Si₀.₇₅Ge₀.₂₅", "note": "At mid-gap HSE06 has the charge −2 when bare, and 0 with the passivant. Bare: In HSE06's charge −2 every held start rebonded, so that the defect left the site at which it was made, or spread into the glass. A level to a charge that stayed includes that rearrangement, which needn't be undone when the carrier returns. Bare: In r²SCAN charge −1 lies 0.44 eV lower, by its relaxation alone, once the defect has moved to a site nearby, which isn't counted here.", "HSE06": 12.31, "HISS": 13.02, "r²SCAN": 12.27}], "agreement": {"margin": 0.05, "all methods": {"on_each_member's_sign": {"agree": 2, "disagree": 0}, "on_each_pair's_order": {"agree": 1, "disagree": 0}}, "HISS against HSE06": {"on_each_member's_sign": {"agree": 2, "disagree": 0}, "on_each_pair's_order": {"agree": 1, "disagree": 0}, "mean_difference": 0.71, "mean_absolute_difference_as_percent_of_the_mean_size": 5.8, "mean_absolute_difference_in_changes_between_members_as_percent_of_their_mean_size": 0.0}, "r²SCAN against HSE06": {"on_each_member's_sign": {"agree": 2, "disagree": 0}, "on_each_pair's_order": {"agree": 1, "disagree": 0}, "mean_difference": 0.055, "mean_absolute_difference_as_percent_of_the_mean_size": 0.8, "mean_absolute_difference_in_changes_between_members_as_percent_of_their_mean_size": 271.4}}}, {"quantity": "the energy that passivation takes up, in eV, with atoms exchanged with their elements and the Fermi level at mid-gap in the material that each member names", "methods_and_checks": [{"for": ["0%: a vacancy of Si, with Si"], "about": "Plane-wave PAW DFT, with waves that fade out about a cutoff of 510 eV and end at 561, the one k-point (¼, ¼, ¼) and 0.01 eV of Gaussian smearing. The meta-GGA r²SCAN and the screened hybrid HSE06 each relaxed all the atoms, at a fixed lattice. The learned potential PET-MAD proposed the forms. Each defect is in its lowest held charge, and a group such as OH is whole unless a note says otherwise. A layer's band edges are calculated apart, in the same functional on a k-mesh, and lined up by the potential at its inner atoms. They are the bulk material's, and lack a thin layer's confinement, though a monolayer's are those of the lone sheet. A crystal's have r²SCAN's shift from spin–orbit coupling, which nothing else has, and a glass's lie in the tails of its bands. Against 10 measured activation energies of H₂'s reaction with dangling bonds and of the H's loss, with zero-point terms, HSE06 was 0.35 eV off on average (16% of their size). That missed our marks, but beat predicting no change between like cases. The others' mean misses were: HISS 0.36 eV (17%), r²SCAN 0.39 eV (18%). At the Si and Ge of a channel, its barriers counted from H₂ in the gas were on average 0.33 eV too low (21%), and its energies to free an H atom 0.48 eV too high (18%). Some of the measured barriers count from H₂ dissolved in the oxide, which could move that first error by 0.1 eV (6%) either way. Those are all in Si, SiGe, SiC or SiO₂, and no other material's, passivant's or step's energy was checked. r²SCAN's anharmonic X–H stretches were on average 2.6% from 12 measured ones, some of them on free surfaces. That failed our check, as it did no better between like cases than predicting no change. Against 10 measured levels of dangling bonds at Si and SiC under SiO₂, HSE06 was 0.58 eV off on average (28% of the gap). That failed our check, as it did no better between like cases than predicting no change. On Si its +1/0 levels were on average 0.31 eV too low (28%), and its 0/−1 levels 0.13 eV too high (12%). On SiC those of a C adatom over a second-layer C, which may not be the measured centre, were 2.01 eV too high (62%). Against 46 measured levels of main-group defects in bulk crystals, placed in the middle of such stacks' channels, HSE06 gave a value for 43, and was 0.13 eV off on average (7% of the gap). That missed our marks, but beat predicting no change between like cases. Against 24 measured levels of transition metals placed likewise, HSE06 was 0.18 eV off on average (13% of the gap). That passed our check. Against 9 measured levels in insulators, which are less surely assigned, HSE06 gave a value for 7, and was 0.54 eV off on average (8% of the insulator's calculated gap), mostly too low. That missed our marks, but beat predicting no change between like cases. Against 36 measured valence offsets at insulators, HSE06 was 0.73 eV off on average (36% of their size), mostly too low. That missed our marks, but beat predicting no change between like cases. HSE06's isotropic hyperfine couplings were a median of 22% from 9 measured ones. That missed our marks, but beat predicting no change between like cases. For HfO₂/SiO₂ on Si(001), the HSE06 barrier for holes from Si into amorphous SiO₂, as a mean over its interfaces, is 0.61 eV (14%) under the median of 4 laboratories' measurements. For HfO₂/SiO₂ on Si(001), the HSE06 barrier for holes from amorphous HfO₂ into amorphous SiO₂, as a mean over its interfaces, is 0.54 eV (53%) under the median of 2 laboratories' measurements. For HfO₂/SiO₂ on Si(001), the HSE06 barrier for electrons from the valence edge of Si into amorphous SiO₂, as a mean over its interfaces, is 0.63 eV (15%) under the median of 2 laboratories' measurements. "}, {"for": ["25%: a vacancy of Si, with Si₀.₇₅Ge₀.₂₅"], "about": "Plane-wave PAW DFT, with waves that fade out about a cutoff of 510 eV and end at 561, the one k-point (¼, ¼, ¼) and 0.01 eV of Gaussian smearing. The meta-GGA r²SCAN and the screened hybrid HSE06 each relaxed all the atoms, at a fixed lattice. The learned potential PET-MAD proposed the forms. Each defect is in its lowest held charge, and a group such as OH is whole unless a note says otherwise. A layer's band edges are calculated apart, in the same functional on a k-mesh, and lined up by the potential at its inner atoms. They are the bulk material's, and lack a thin layer's confinement, though a monolayer's are those of the lone sheet. A crystal's have r²SCAN's shift from spin–orbit coupling, which nothing else has, and a glass's lie in the tails of its bands. Against 10 measured activation energies of H₂'s reaction with dangling bonds and of the H's loss, with zero-point terms, HSE06 was 0.35 eV off on average (16% of their size). That missed our marks, but beat predicting no change between like cases. The others' mean misses were: HISS 0.36 eV (17%), r²SCAN 0.39 eV (18%). At the Si and Ge of a channel, its barriers counted from H₂ in the gas were on average 0.33 eV too low (21%), and its energies to free an H atom 0.48 eV too high (18%). Some of the measured barriers count from H₂ dissolved in the oxide, which could move that first error by 0.1 eV (6%) either way. Those are all in Si, SiGe, SiC or SiO₂, and no other material's, passivant's or step's energy was checked. r²SCAN's anharmonic X–H stretches were on average 2.6% from 12 measured ones, some of them on free surfaces. That failed our check, as it did no better between like cases than predicting no change. Against 10 measured levels of dangling bonds at Si and SiC under SiO₂, HSE06 was 0.58 eV off on average (28% of the gap). That failed our check, as it did no better between like cases than predicting no change. On Si its +1/0 levels were on average 0.31 eV too low (28%), and its 0/−1 levels 0.13 eV too high (12%). On SiC those of a C adatom over a second-layer C, which may not be the measured centre, were 2.01 eV too high (62%). Against 46 measured levels of main-group defects in bulk crystals, placed in the middle of such stacks' channels, HSE06 gave a value for 43, and was 0.13 eV off on average (7% of the gap). That missed our marks, but beat predicting no change between like cases. Against 24 measured levels of transition metals placed likewise, HSE06 was 0.18 eV off on average (13% of the gap). That passed our check. Against 9 measured levels in insulators, which are less surely assigned, HSE06 gave a value for 7, and was 0.54 eV off on average (8% of the insulator's calculated gap), mostly too low. That missed our marks, but beat predicting no change between like cases. Against 36 measured valence offsets at insulators, HSE06 was 0.73 eV off on average (36% of their size), mostly too low. That missed our marks, but beat predicting no change between like cases. HSE06's isotropic hyperfine couplings were a median of 22% from 9 measured ones. That missed our marks, but beat predicting no change between like cases. For HfO₂/SiO₂ on Si₀.₇₅Ge₀.₂₅(001), the HSE06 barrier for holes from amorphous HfO₂ into amorphous SiO₂, as a mean over its interfaces, is 0.54 eV (53%) under the median of 2 laboratories' measurements. "}], "members": [{"member": "0%: a vacancy of Si, with Si", "note": "Bare: In r²SCAN charge +1 lies 0.48 eV lower, by its relaxation alone, once the defect has moved to a site nearby, which isn't counted here. Bare: In r²SCAN charge 0 lies 0.45 eV lower, by its relaxation alone, once the defect has moved to a site nearby, which isn't counted here. Bare: In r²SCAN charge −1 lies 0.15 eV lower, by its relaxation alone, once the defect has moved to a site nearby, which isn't counted here.", "HSE06": -3.32, "HISS": -4.05, "r²SCAN": -3.19}, {"member": "25%: a vacancy of Si, with Si₀.₇₅Ge₀.₂₅", "note": "At mid-gap HSE06 has the charge −2 when bare, and 0 with the passivant. Bare: In HSE06's charge −2 every held start rebonded, so that the defect left the site at which it was made, or spread into the glass. A level to a charge that stayed includes that rearrangement, which needn't be undone when the carrier returns. Bare: In r²SCAN charge −1 lies 0.44 eV lower, by its relaxation alone, once the defect has moved to a site nearby, which isn't counted here.", "HSE06": -3.25, "HISS": -3.98, "r²SCAN": -2.93}], "agreement": {"margin": 0.05, "all methods": {"on_each_member's_sign": {"agree": 2, "disagree": 0}, "on_each_pair's_order": {"agree": 1, "disagree": 0}}, "HISS against HSE06": {"on_each_member's_sign": {"agree": 2, "disagree": 0}, "on_each_pair's_order": {"agree": 1, "disagree": 0}, "mean_difference": -0.73, "mean_absolute_difference_as_percent_of_the_mean_size": 22.2, "mean_absolute_difference_in_changes_between_members_as_percent_of_their_mean_size": 0.0}, "r²SCAN against HSE06": {"on_each_member's_sign": {"agree": 2, "disagree": 0}, "on_each_pair's_order": {"agree": 1, "disagree": 0}, "mean_difference": 0.225, "mean_absolute_difference_as_percent_of_the_mean_size": 6.8, "mean_absolute_difference_in_changes_between_members_as_percent_of_their_mean_size": 271.4}}}]}